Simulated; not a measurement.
{"formula": "HgGa4P4Se", "space_group": "R3m", "property": "point defect", "of": {"defect": "P on Se's site"}, "method": {"name": "r²SCAN supercell at one k-point, searched from several starting structures in PBEsol, corrected for its size, and set against HSE06's band edges", "program": "VASP 6.6.1, with our DFT code for the band edges and the permittivity, and pydefect 0.10.1 for the correction"}, "notes": ["Charges from +1 to −1 were calculated, in a supercell of 70 atoms whose images lie 10.3 Å apart. There, at one mean-value k-point, away from Γ, VASP relaxed nine defect structures with PBEsol, and then, with r²SCAN, the best at each charge that the defect held. A relaxation stops, often at its first step in the second functional, once it is predicted to gain under 4 meV more in the first or 8 meV in the second, and that gain is counted. One that runs out of steps may have up to 50 meV left. The size correction (after Kumagai and Oba) uses a static permittivity of 12.9 to 14.5 by axis.", "Only the nearest neighbours are listed, so longer bonds may be left out.", "The remaining notes are on the crystal's structure and ground state.", "With spin–orbit coupling a gap in r²SCAN is usually too narrow, so it needn't be nearer the real one than the gap without."], "caution": "The crystal's structure or ground state is in some doubt; see the notes after the results.", "structure": {"cell": {"a": 3.904, "c": 49.27}, "sites": [["Hg", "3a", 0, 0, 0], ["Ga", "3a", 0, 0, 0.1919], ["Ga", "3a", 0, 0, 0.398], ["Ga", "3a", 0, 0, 0.5885], ["Ga", "3a", 0, 0, 0.795], ["P", "3a", 0, 0, 0.0494], ["P", "3a", 0, 0, 0.2399], ["P", "3a", 0, 0, 0.4461], ["P", "3a", 0, 0, 0.843], ["Se", "3a", 0, 0, 0.6374]], "relaxed_in": "r²SCAN", "starting_structure": "a calculated one, made by putting other elements into a structure from the Materials Project or the Crystallography Open Database and relaxing it with the learned potential PET-OMat"}, "values": {"host_band_gap_eV": 1.63, "stable_charges": [1, -1], "transition_levels": [{"charges": "+1/-1", "above_valence_band_eV": 0.19, "below_conduction_band_eV": 1.45}], "formation_energy_with_fermi_level_at_valence_band_top_eV": {"+1": 0.82, "-1": 1.2}, "formation_energy_with_fermi_level_in_mid_gap_eV": 0.38, "growth_for_these_energies": {"favours_the_defect": "most", "chemical_potentials_from_elements_at_0_K_eV": {"P": -0.01, "Se": -0.55}, "in_equilibrium_with": ["the phases into which the crystal would decompose, in its place", "solid GaP from the Materials Project", "solid HgP₂ (structure by analogy)", "solid HgGa₂Se₄ from the Materials Project"]}}, "ground_state": {"method": "r²SCAN", "program": "our DFT code", "energy_above_hull_meV_per_atom": 29, "magnetic_order": "none"}, "notes_on_the_results": {"notes": ["Aligned by the mean electrostatic potential, HSE06's valence-band top lies 0.26 eV below r²SCAN's, and its conduction-band bottom 0.20 eV above r²SCAN's, whose gap is 1.18 eV with the supercell's settings. These values leave out spin–orbit coupling, which narrows the ground state's gap by 0.11 eV. Unless it is said below, a deep level stays put while those edges move, so its depth changes by that edge's shift.", "The level (+1/−1) takes more than one electron at once (negative U), and there the charge 0 lies 0.13 eV higher by a hydrogen-like estimate.", "At a charge of −1, it has 1 Ga at 2.32 Å and 3 Hg at 2.45 Å, where Se had 1 Ga at 2.41 Å and 3 Hg at 2.68 Å. At a charge of +1, it has 1 Ga at 2.39 Å, 1 Se at 2.42 Å and 2 Hg at 2.50 to 2.62 Å, where Se had 1 Ga at 2.41 Å and 3 Hg at 2.68 Å (of which 1 Hg is now 3.08 Å away), and lies 0.7 Å off the site, and one Se atom has moved 0.8 Å towards the defect's site.", "These energies put the crystal 29 meV per atom above its competing phases of other formulas, which is within the functional's error, so it is taken as level with them, which narrows the chemical potentials' range or fixes them.", "With the Fermi level less than 0.44 eV below the conduction-band bottom its energy is below zero, so it would form until it had pushed the Fermi level back.", "The remaining notes are on the crystal's structure and ground state.", "Without spin–orbit coupling, a narrow gap in r²SCAN of a compound of Sb, Te, Hg or Tl can be too wide as well as too narrow."], "on_the_method": {"known_error": "This sort of defect wasn't checked systematically, but donors' levels deeper than 0.1 eV were 0.4 eV from measured ones on average, and anion vacancies' 0.6 eV; formation energies were 0.5 eV off for Schottky and Frenkel pairs, nearly all in halides, and a like calculation of neutral oxygen vacancies was 0.8 eV off."}}, "run_times": {"this_property": ["Our DFT code, r²SCAN single point (10 atoms, 49 k-points): 11 s on 4 vCPUs (AMD EPYC).", "Our DFT code, HSE06 single point with band energies (10 atoms, 100 k-points, bands at 2 k-points): 40 min on 16 vCPUs (AMD EPYC).", "Our DFT code, r²SCAN single point with band energies (10 atoms, 121 k-points, bands at 4 k-points): 13 s on 4 vCPUs (AMD EPYC).", "Our DFT code, r²SCAN DFPT Γ-point phonons, permittivity and Born charges with their ground state (10 atoms, 128 k-points, 1,024-point k-mesh for the density and further k-points of its own for the field's response): 2.3 min on 16 vCPUs (AMD EPYC).", "pydefect, finite-size charge corrections, 8 runs: 2 to 4 s each on 4 vCPUs (AMD EPYC), summing to 19 s.", "Its runs, timed or not, include those on the perfect crystal, and any on an element, but not those behind its hull of competing phases."]}}